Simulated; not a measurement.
{"film": "amorphous In–Zn oxide (In:Zn = 1:2)", "defect": "an oxygen vacancy", "method": "Plane-wave PAW DFT in VASP 6.6.1, with the potentials In_d, Ga_d_GW, Zn, O and H, at 450 eV, in a periodic amorphous cell of about 72 metal atoms, made self-consistent at the one k-point (¼, ¼, ¼). Each run begins with a rough one in PBEsol, which in a charged cell gives a BRMIX warning, as it starts from neutral atoms. Every run is a single point at a structure that r²SCAN relaxed in our DFT code, in a cell that a learned potential had quenched. A defect's structure is a minimum from a search about one site. It needn't be the lowest there, nor its charge the stable one. The cell has one defect for about 100 O, and a uniform background cancels any charge. Its O are matched to the perfect film's by the least movement, which also names any vacant site, and a distance from the defect is from the nearest of that site and its H. r²SCAN and LAK are meta-GGAs, and HSE06 is a screened hybrid. A shift is a core electron's binding energy, as XPS sees it, less its element's mean in the perfect cell. An initial-state shift has no hole, and is that of the depth of r²SCAN's 1s level, for the metals too. A shift with the hole comes from the cost in total energy of taking an electron from one atom's O 1s, In 3d, Ga 2p or Zn 2p shell and out of the cell, while the valence electrons relax, without spin, and the atoms and the other core electrons are held. That cost less the 1s level's depth is set against its mean over eight O, or two atoms of that metal, drawn at random from the perfect cell, and the difference is added to the initial-state shift. A defect's cell is aligned with the perfect one on the levels of the half of the atoms that lie furthest from the defect. The atoms described are any hydroxyl's O, the nearest metal to any H on metal and, where electrons are trapped, the nearby metal or pair of metals whose spheres gain most s electrons in r²SCAN. Beside an H, those must also match the metals that hold the electrons in our DFT code. If that leaves no O or no metal, the most changed one is added, which is that within 4 Å whose 1s level the defect moves most, up or down. In, Ga and Zn count as bonded to O within 2.65, 2.35 and 2.5 Å, and to H within 2.45, 2.2 and 2.25, and H to O within 1.3.", "film's_making": "The film is modelled by 7 cubic, periodic and stoichiometric cells of 156 atoms, with no surface and no hydrogen of their own. A learned potential cooled each from a melt, at 10 K/ps from 1,900 to 700 K, at no pressure. 1 more of this film's cells was dropped for beginning to crystallise. r²SCAN relaxed the cells to zero pressure, though a cube keeps a shear stress of about 1 GPa, and aged them: it put a vacancy (neutral, and +2) or a proton at each O, or a hydride beside each metal atom, relaxed, undid that and relaxed again, and kept any form that was over 0.04 eV lower with no O–O or metal–metal bond. A wider search can still find lower ones. A sputtered or ALD film isn't made so, and its structure may differ.", "known_errors": "An initial-state shift can have the wrong sign beside a defect: in our first 450 or so defects, r²SCAN's hole added 0.4 to 1.0 eV at a hydroxyl, and took 0.3 to 1.0 eV from a metal with trapped electrons, 0.2 ± 0.1 from a hydride's metal and 0.1 ± 0.2 from an O beside a vacancy. Beside a charged defect that was alone, with no free carriers, the shifts would be roughly 0.2 eV higher for each positive charge and lower for each negative one, which can be 100% of them, and that isn't added. The few drawn atoms leave the zero of the shifts with a hole unsure by about 0.04 eV, or 8% of a shift of 0.5 eV. In five defects' cells, a cutoff of 600 eV or four k-points moved r²SCAN's shifts by at most 0.01 eV, or 2% of their mean size. Between gases, such shifts were within about 5% of those of PySCF with all electrons, though each metal had only two or three gases. No larger cell was tried, and no second code has repeated a film.", "lab_check": "Against hydroxyls' measured O 1s shifts in eight crystalline hydroxides and oxyhydroxides, r²SCAN's were 14% (0.16 eV) off on average, mostly too small, which passes our bar of 25%. LAK's and HSE06's were 12% off. In amorphous InGaZnO₄, ZnGa₂O₄ and ZnAl₂O₄, seven separations of O 1s from a metal's line, less the same in that metal's own oxide, were 92% (0.23 eV) off in r²SCAN, which misses that bar, though the sources themselves scatter by 0.1 to 0.3 eV. The shifts of metal–metal bonds in GaSe and InSe had the right sign and were 33% too small, but are too few for a test. No shift at a vacancy or a hydride was checked.", "series": "XPS shifts: oxygen vacancies in amorphous In–Zn oxide (In:Zn = 1:2)", "cell": {"name": "cell 5, site 111", "atoms_with_no_defect": "In24 Zn48 O84", "side_Å": 12.48, "film's_density_g/cm³": 6.17}, "charge": "+2", "metals_about_the_vacant_site_in_the_perfect_film": "InZn3", "atoms_within_4_Å_of_the_defect_or_described_below,_by_their_numbers_in_this_cell,_xyz_in_Å": "the vacant site: 0.00 0.00 0.00; O 99: 1.21 0.68 0.91; Zn 40: -0.46 -0.13 1.78; In 14: -1.20 1.99 -0.84; Zn 41: 0.89 -2.31 -0.05; O 112: -1.43 0.20 -2.08; Zn 50: 2.11 1.16 -0.84; O 82: 0.84 2.47 -1.38; O 107: -1.00 2.64 1.17; O 135: 0.85 -2.26 -1.93; O 109: -2.33 0.05 2.13; O 73: 2.35 -1.98 1.04; In 8: 0.15 -0.70 -3.18; O 105: 0.13 -1.71 2.82; Zn 52: 2.83 -0.22 1.72; In 0: 1.04 2.47 2.09; O 144: -0.74 -3.39 0.01; O 78: -0.08 1.23 3.36; O 113: 3.22 -0.14 -1.58; O 93: -3.37 1.53 -0.62; Zn 56: -3.46 -0.25 -1.46", "about_this_form": ["The film doesn't go back once this defect is undone, so its changes include a lasting rearrangement."], "atoms": [{"line": "O 1s of atom 99", "is": "the most changed O within 4 Å", "neighbours_(and_how_many_O_each_metal_has)": "Zn at 2.02 Å (4 O), Zn at 2.02 Å (4 O), Zn at 2.05 Å (4 O), In at 2.15 Å (5 O)", "from_the_defect_Å": 1.66, "in_the_perfect_film": "Zn at 1.93 Å (4 O), Zn at 1.98 Å (4 O), In at 2.02 Å (5 O), Zn at 2.18 Å (5 O)", "moved_from_there_Å": 1.42, "initial-state_shift_in_r²SCAN_eV": 0.68, "of_which_the_change_from_the_perfect_film_eV": 0.81, "shift_with_the_hole_eV": {"r²SCAN": 0.58, "LAK": 0.59, "HSE06": 0.63}}, {"line": "Zn 2p of atom 50", "is": "the most changed metal within 4 Å", "neighbours": "O at 1.87, 1.90, 2.02 and 2.23 Å; nearest metal Zn at 2.86 Å", "from_the_defect_Å": 2.55, "in_the_perfect_film": "O at 1.90, 1.93, 1.93 and 2.06 Å; nearest metal Zn at 2.91 Å", "moved_from_there_Å": 0.5, "initial-state_shift_in_r²SCAN_eV": 0.55, "of_which_the_change_from_the_perfect_film_eV": 0.66, "shift_with_the_hole_eV": {"r²SCAN": 0.37, "LAK": 0.38, "HSE06": 0.36}}], "other_atoms_within_4_Å": {"columns": "the atom (and its neighbours), its distance from the defect in Å, its initial-state shift in r²SCAN, and the change in that from the perfect film, in eV", "rows": ["Zn 40 (4 O) 1.84 0.76 0.54", "In 14 (5 O, was 6 O) 2.47 0.23 0.21", "Zn 41 (3 O, was 4 O) 2.47 0.92 0.65", "O 112 (In2Zn2) 2.53 0.45 0.08", "O 82 (InZn3) 2.95 0.36 0.39", "O 107 (In3Zn) 3.06 0.13 0.20", "O 135 (In2Zn2) 3.09 0.16 -0.24", "O 109 (InZn3) 3.16 0.15 0.24", "O 73 (InZn3) 3.24 0.32 -0.07", "In 8 (5 O, was 4 O) 3.26 0.14 -0.01", "O 105 (Zn4) 3.30 0.30 0.01", "Zn 52 (4 O) 3.32 0.08 0.01", "In 0 (5 O) 3.39 0.36 0.42", "O 144 (InZn3) 3.47 0.58 -0.08", "O 78 (In2Zn2) 3.58 -0.06 -0.12", "O 113 (InZn3) 3.59 0.08 0.05", "O 93 (InZn3) 3.75 0.24 0.03", "Zn 56 (4 O) 3.76 -0.31 -0.08"]}, "initial-state_shifts_in_r²SCAN_of_the_cell's_83_O": {"mean_change_from_the_perfect_film_of_the_12_within_4_Å_eV": 0.11, "greatest_eV": {"here": 0.77, "at_the_same_sites_in_the_perfect_film": 0.74}, "number_over_+0.8_eV": {"here": 0, "at_the_same_sites_in_the_perfect_film": 0}}, "rough_addition_to_the_shifts_beside_the_defect_if_it_were_alone,_with_no_background_or_free_carriers,_as_a_point_charge_in_the_film's_calculated_static_permittivity_eV": 0.38, "mean_seconds_for_one_hole_on_16_vCPUs,_with_the_last_two_starting_from_r²SCAN's_orbitals": {"the start in PBEsol": 183, "r²SCAN": 437, "LAK": 390, "HSE06": 1848}, "run_times": ["r²SCAN ground state, with core levels and field gradients, in VASP, 2 runs (155 to 156 atoms): 506 to 573 s each on 16 vCPUs (AMD EPYC).", "single points with a core hole in r²SCAN, then LAK, then HSE06, in VASP, 2 runs (155 atoms): 2,840 to 2,880 s each on 16 vCPUs (AMD EPYC).", "LAK ground state, with core levels and field gradients, in VASP (155 atoms): 568 s on 16 vCPUs (AMD EPYC).", "HSE06 ground state, with core levels and field gradients, in VASP (155 atoms): 2,246 s on 16 vCPUs (Intel Xeon)."]}